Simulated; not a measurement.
{"formula": "Y2In3Ga2", "space_group": "Cmmm", "property": "optical response and colour of a metal", "method": {"name": "r²SCAN", "program": "dft", "known_error": "In our tests on 21 metals, its reflectance near 633 nm missed the measured one by 4 percentage points in the median, but by 19 to 28 in copper, TiN and AuAl₂, and in an earlier test by 38 in VN."}, "notes": ["The spectrum is that of independent particles, without local fields or spin–orbit coupling. The free electrons' damping isn't calculated, but taken as 0.1 eV. The transitions between bands are smeared by 0.1 eV, and their lifetimes, which would smooth peaks and dips, are left out.", "A reflectance is a flat surface's at normal incidence, and the colour is that of its mirror reflection in daylight. They and ε are means over polarisations. The film is free-standing and has that mean ε, and the sunlight is AM1.5G. The sphere is far smaller than the wavelength, and a value for a range is a mean over photon energy.", "The lowest plasmon is taken as the first energy at which ε₁ rises through zero with an ε₂ under 2, or under 5 if that zero is sharp. The strongest peak of energy loss can lie far higher. Over 8 eV ε₁ often grazes zero, so the plasmon can be many eV wide, and another zero could have counted. Its energy hasn't been tested against measurement."], "values": {"unscreened_plasma_energy_of_free_electrons_eV": 4.68, "least_unscreened_plasma_energy_over_polarisations_eV": 3.47, "polarisation_of_plasmon_and_onset": "along a", "lowest_plasmon_eV": 12.86, "interband_onset_eV": null, "reflectance_percent": {"450 nm": 60, "550 nm": 62, "633 nm": 66, "650 nm": 66}, "permittivity_at_633_nm": {"ε1": -7.0, "ε2": 23}, "interband_ε2": {"0.5 eV": 56, "0.75 eV": 36, "1 eV": 38, "1.25 eV": 39, "1.5 eV": 31, "2 eV": 22, "3 eV": 13, "5 eV": 6.5}, "plasmonic_quality_−ε1/ε2_at_633_nm": 0.31, "colour_CIELAB": {"L*": 83, "a*": 1, "b*": 2, "C*": 3}, "sunlight_absorbed_by_an_opaque_piece_percent": 34, "daylight_through_a_10_nm_film_percent": 19, "width_of_hyperbolic_range_eV": 0.0, "absorption_of_a_small_sphere_in_water_um2_per_um3": {"400 to 700 nm": 16, "700 to 1350 nm": 3.5}, "mean_interband_ε2_from_800_to_2500_nm": 38}, "structure": {"cell": {"a": 4.032, "b": 19.451, "c": 4.25}, "sites": [["Y", "4i", 0, 0.1688, 0], ["In", "2a", 0, 0, 0], ["In", "4j", 0, 0.4245, 0.5], ["Ga", "4j", 0, 0.286, 0.5]], "relaxed_in": "r²SCAN", "starting_structure": "a calculated one from the Alexandria database"}, "ground_state": {"method": "r²SCAN", "program": "dft", "energy_above_hull_meV_per_atom": 92, "magnetic_order": "none"}, "notes_on_the_results": {"notes": ["The free electrons' plasma energy is 4.68 eV (5.9 along a, 3.5 along b and 4.4 along c). The plasmon is given for light polarised along a, where the crystal conducts best. With the transitions between bands, the lowest plasmon lies at 12.86 eV, where that polarisation's ε₁ rises through zero and ε₂, with the free electrons' part, is 0.21.", "For light polarised along a, the ε₂ of the transitions between bands is already over 1 at 0.3 eV, the lowest energy that is looked at, so no onset is given. A clear window, in which it stays under 1 just above the plasmon, is looked for only where the plasmon lies under 5 eV.", "At 633 nm, by axis, ε is −12 + 14i along a, 3.0 + 34i along b and −12 + 21i along c. Depending on the polarisation, it reflects 69% along a, 60% along b and 67% along c, a contrast of 9 points.", "The absorption of a small sphere of it in water has no strong, clear peak between 0.5 and 5 eV, but rises to 82 μm² per μm³ by 5 eV. The sphere's plasmon needs ε₁ near −3.5 and a small ε₂.", "From 0.70 eV to 2.22 eV, ε₁ is negative for one polarisation and positive for another. But to count as hyperbolic it has to be larger in size than ε₂ in both, and no such range is 0.05 eV wide. Within that stretch it comes nearest at 0.93 eV, where ε is −30 + 41i along a, 21 + 29i along b and −1.7 + 43i along c."]}, "run_times": {"this_property": ["r²SCAN single point with independent-particle optics (7 atoms, 432 k-points, 102 bands, k·p interpolation between the k-points): 72 s on 4 vCPUs (AMD EPYC)."]}}